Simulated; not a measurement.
{"formula": "Rb5LiO2Te", "space_group": "P4/mmm", "property": "point defect", "of": {"defect": "Ba on Rb's site", "site": ["Rb", "4i", 0, 0.5, 0.2624]}, "method": {"name": "DD-RSH-CAM supercell at one k-point, with the atoms held where r²SCAN+rVV10 left them after a search in PBEsol, and corrected for its size", "program": "VASP 6.6.1, with our DFT code for the band gap and the permittivities, and pydefect 0.10.1 for the correction", "known_error": "Seventeen donors' levels were 0.19 eV from measured ones on average, but the six deeper than 0.1 eV were 0.4 off and the worst 1.7."}, "notes": ["Only the nearest neighbours are listed, so longer bonds may be left out.", "The remaining notes are on the crystal's structure and ground state.", "Without spin–orbit coupling, a narrow gap in r²SCAN+rVV10 of a compound of Sb, Te, Hg or Tl can be too wide as well as too narrow."], "caution": "Some of these results are doubtful; see the notes after them.", "values": {"host_band_gap_eV": 3.6, "stable_charges": [1, 0], "transition_levels": [{"charges": "+1/0", "above_valence_band_eV": 3.5, "below_conduction_band_eV": 0.1, "kind": "shallow donor"}]}, "structure": {"cell": {"a": 5.541, "c": 9.422}, "sites": [["Rb", "1a", 0, 0, 0], ["Rb", "4i", 0, 0.5, 0.2624], ["Li", "1b", 0, 0, 0.5], ["O", "2g", 0, 0, 0.3127], ["Te", "1c", 0.5, 0.5, 0]], "relaxed_in": "r²SCAN+rVV10", "starting_structure": "a calculated one from the Alexandria database"}, "ground_state": {"method": "r²SCAN+rVV10", "program": "our DFT code", "energy_above_hull_meV_per_atom": 41, "magnetic_order": "none"}, "notes_on_the_results": {"notes": ["Charges from +1 to −1 were calculated, in a supercell of 54 atoms whose images lie 12.3 Å apart. There, at one mean-value k-point, away from Γ, VASP relaxed ten defect structures with PBEsol, and then, with r²SCAN+rVV10, the best at each charge that the defect held. A relaxation stops, often at its first step in the second functional, once it is predicted to gain under 4 meV more in the first or 8 meV in the second, and that gain is counted. One that runs out of steps may have up to 50 meV left. The size correction (after Kumagai and Oba) uses a static permittivity of 7.4 to 7.7 by axis. Of two sites it is on the one that is lowest at a charge of +1, by 0.19 eV in PBEsol. Its other charges were started only there, and on another site its levels may differ.", "VASP then ran DD-RSH-CAM on two of the defect's structures and on the perfect cell, with the atoms held. Those are the states that were stable in r²SCAN or might become so, and the hybrid hasn't tested any other charge. The valence-band top is the perfect cell's highest level, moved by r²SCAN's step from its k-point to the true top, and the gap of 3.6 eV is DD-RSH-CAM's by our DFT code. These values leave out spin–orbit coupling, which hardly changes the ground state's gap. DD-RSH-CAM's share of exact exchange falls from 100% at short range to 31% at long range, which is the inverse of the crystal's electronic permittivity, and is half way between at 0.4 Å.", "As the Fermi level rises through the gap, the defect's charge goes from +1 to 0. (+1/0) is shallow: no deeper state of its electron was found, and a hydrogen-like model with a calculated band mass of 0.41 free-electron masses binds it by roughly 0.099 eV. No negative state was found to be stable in the gap.", "Counting from the valence-band top, the study from r²SCAN+rVV10's energies, in HSE06's gap of 2.0 eV, has (+1/0) shallow, about 0.099 eV from the conduction-band bottom by a hydrogen-like model.", "At a charge of +1, it has 2 O at 2.49 Å and 2 Te at 3.48 Å, where Rb had 2 O at 2.81 Å and 2 Te at 3.71 Å, and lies 0.3 Å off the site.", "In DD-RSH-CAM some of the charge is in a band at a charge of 0, so that state is left out.", "At a charge of −1 the extra electrons spread widely from each of the search's usual starting structures that settled in PBEsol, whose conduction band lies too low. So three distorted starting structures were relaxed again at a k-point where that band lies 0.52 eV higher. None gave a settled structure with those electrons localised in the gap. A DX centre isn't ruled out.", "These further numbers aren't settled. A state at a charge of 0 isn't counted, since some of the charge is in a band. If it is counted, then by DD-RSH-CAM's own states, at +1 and 0, (+1/0) lies 0.50 eV below the conduction-band bottom. The energy of so spread an electron depends on the cell. At its one k-point, the perfect crystal's lowest empty level lies 0.36 eV above the conduction-band bottom, and the electron gains up to 0.46 eV by exchange with itself.", "A shallow level's depth isn't the hybrid's own, since the model takes its mass and permittivity from the study in r²SCAN. In our tests on nine oxides of Zn, Cd or main-group metals, DD-RSH-CAM's gap was always wider than the measured one, by 0.7 eV on average. So this gap may be too wide, and levels may lie nearer one edge or both than is given."]}, "run_times": {"this_property": ["Our DFT code, r²SCAN DFPT permittivity and Born charges with their ground state (9 atoms, 72 k-points, further k-points of its own for the field's response): 20 s on 16 vCPUs (Intel Xeon).", "Our DFT code, RPA@r²SCAN dielectric matrix at one q-point with its ground state (9 atoms, 2 k-points, 1,207 empty bands, 150 eV screening cutoff): 39 s on 16 vCPUs (Intel Xeon).", "Our DFT code, DD-RSH-CAM single point (9 atoms, 75 k-points): 77 s on 16 vCPUs (Intel Xeon).", "Our DFT code, DD-RSH-CAM's screened stand-in single point with band energies (9 atoms, 75 k-points, bands at 1 k-point): 81 s on 16 vCPUs (Intel Xeon).", "Our DFT code, r²SCAN single point, 2 runs (9 atoms): 4 s (36 k-points) and 12 s (128 k-points) on 4 vCPUs.", "Our DFT code, r²SCAN single point with band energies, 3 runs (9 atoms): from 4 s (36 k-points, bands at 13 k-points) to 14 s (64 k-points, bands at 4 k-points) on 4 vCPUs, summing to 32 s.", "Our DFT code, HSE06 single point with band energies (9 atoms, 75 k-points, bands at 1 k-point): 70 s on 16 vCPUs (Intel Xeon).", "Our DFT code, r²SCAN DFPT Γ-point phonons, permittivity and Born charges with their ground state (9 atoms, 72 k-points, further k-points of its own for the field's response): 58 s on 16 vCPUs (AMD EPYC).", "pydefect, finite-size charge corrections, 10 runs: 2 to 4 s each on 4 vCPUs (AMD EPYC), summing to 23 s.", "Its runs, timed or not, include those on the perfect crystal, and the semilocal search for the defect's structures."]}}